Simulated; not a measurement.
{"formula": "TaNb5W6", "space_group": "Immm", "property": "relaxed structure and formation energy", "method": {"name": "r²SCAN", "program": "our DFT code", "known_error": "On alloys and other crystals with few anions or none in our tests, it missed measured formation enthalpies by 0.05 eV per atom and volumes by 1.5% on average. Its competing phases and elements may have used any of our builds. Put on one zero, their energies agreed within 0.13 meV per atom in nine of ten, but about one magnetic run in fifty ended in another state."}, "notes": ["A learned potential took the relaxation's first steps, and DFT finished it. No distortion of lower symmetry was looked for, except any that an order of spins or orbitals brings, so the crystal may be unstable against one.", "The values with spin–orbit coupling rest on a further run, with no atom moved. All the others leave it out. In our tests on six compounds, our DFT code and VASP differed by 0.01 eV per atom on average in the coupling's effect on the formation energy.", "The hull is built from a list of measured and predicted phases of these elements, in the same method. Most of those were relaxed by a learned potential and then loosely by DFT, which in a few left the potential's cell as it was.", "In our tests the cohesive energies of 22 transition metals missed by 0.4 eV per atom on average, and a compound carries its elements' errors in proportion.", "The states at the Fermi level are averaged over about 0.1 eV.", "A label such as Nb1 counts that element's sites, in the structure's order.", "The formation energy is relative to bcc Ta, bcc Nb and bcc W.", "Our list of phases has no other structure of this formula, so none was compared."], "values": {"formation_energy_eV_per_atom": -0.044, "energy_above_hull_meV_per_atom": 24, "cohesive_energy_eV_per_atom": 7.37, "band_gap_eV": 0.0, "states_at_fermi_level_per_eV_per_atom": 0.63, "unenhanced_sommerfeld_coefficient_mJ_per_K2_per_mol_of_atoms": 1.49, "density_g_per_cm3": 14.42, "volume_Å3_per_atom": 16.78, "magnetic_order": "none", "formation_energy_with_spin_orbit_eV_per_atom": -0.032, "band_gap_with_spin_orbit_eV": 0.0, "states_at_fermi_level_with_spin_orbit_per_eV_per_atom": 0.65, "dimensions_of_bonding": 3, "is_polar": false, "nearest_neighbours_Å": {"Nb–W": 2.79, "Ta–W": 2.8}, "neighbours": {"Ta": "8 W at 2.80 Å and 6 Nb (4 at 3.22 and 2 at 3.23 Å)", "Nb1": "8 W at 2.79 Å, 4 Nb at 3.23 Å and 2 Ta at 3.23 Å", "Nb2": "8 W at 2.79 Å and 6 Nb at 3.23 Å", "Nb3": "8 W (6 at 2.79 and 2 at 2.80 Å), 2 Ta at 3.22 Å and 4 Nb at 3.23 Å", "W1": "6 Nb at 2.79 Å, 2 Ta at 2.80 Å and 6 W (1 at 3.22 and 5 at 3.23 Å)", "W2": "7 Nb (6 at 2.79 and 1 at 2.80 Å), 1 Ta at 2.80 Å and 6 W (3 at 3.22 and 3 at 3.23 Å)"}, "lowest_mixture_of_other_formulas": [{"formula": "NbW", "space_group": "Fd-3m", "share_of_atoms": 0.667, "formation_energy_eV_per_atom": -0.058, "structure_is_from": "OQMD"}, {"formula": "TaW2", "space_group": "I4/mmm", "share_of_atoms": 0.25, "formation_energy_eV_per_atom": -0.119, "structure_is_from": "OQMD"}, {"formula": "Nb", "share_of_atoms": 0.083}], "energy_above_that_mixture_meV_per_atom": 24}, "structure": {"cell": {"a": 4.562, "b": 6.453, "c": 13.682}, "sites": [["Ta", "2a", 0, 0, 0], ["Nb", "2d", 0.5, 0, 0.5], ["Nb", "4i", 0, 0, 0.3332], ["Nb", "4j", 0.5, 0, 0.166], ["W", "4h", 0, 0.2496, 0.5], ["W", "8l", 0, 0.2502, 0.1668]], "relaxed_in": "r²SCAN", "before_relaxation": {"source": "a calculated one from the Alexandria database", "space_group": "Immm", "cell": {"a": 4.581, "b": 6.486, "c": 13.766}, "sites": [["Ta", "2a", 0, 0, 0], ["Nb", "2d", 0.5, 0, 0.5], ["Nb", "4i", 0, 0, 0.3332], ["Nb", "4j", 0.5, 0, 0.1661], ["W", "4h", 0, 0.2497, 0.5], ["W", "8l", 0, 0.2502, 0.1667]]}}, "notes_on_the_results": {"notes": ["The relaxed crystal is itself among the listed phases, one from Alexandria.", "No lower state came from starting with parallel or opposed spins."]}, "run_times": {"relaxation_and_ground_state": ["The learned potential PET-MAD, first guess at the structure, which DFT may not use (12 atoms): 12 s on 4 vCPUs (AMD EPYC).", "Our DFT code, r²SCAN single point, 8 runs (12 atoms): from 10 s (160 k-points, light settings) to 32 s (160 k-points, spin-polarised, light settings) on 4 vCPUs (AMD EPYC), summing to 2.8 min.", "Our DFT code, r²SCAN single point, 3 runs: from 11 s (12 atoms, 480 k-points) to 22 s (24 atoms, 80 k-points, spin-polarised, light settings) on 16 vCPUs (AMD EPYC), summing to 52 s.", "Our DFT code, r²SCAN relaxation (12 atoms, 192 k-points, 5 steps): 12 s on 16 vCPUs (AMD EPYC).", "Our DFT code, r²SCAN single point with band energies (12 atoms, 240 k-points, bands at 194 k-points): 14 s on 16 vCPUs (AMD EPYC).", "Our DFT code, r²SCAN single point with density of states (12 atoms, 135 k-points, 1,080-point k-mesh for the density of states): 12 s on 16 vCPUs (AMD EPYC).", "Our DFT code, r²SCAN+SOC single point with density of states (12 atoms, 135 k-points, 1,080-point k-mesh for the density of states): 38 s on 16 vCPUs (AMD EPYC).", "Together these used 46 vCPU-minutes."]}}